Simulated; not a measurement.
{"formula": "LaRhBi2", "space_group": "C2/c", "property": "electric field gradients and quadrupole couplings", "method": {"name": "r²SCAN+rVV10", "program": "dft", "known_error": "In our tests on 74 crystals, 83 quadrupole couplings of various elements lay typically 10% from the measured ones, and within 25% four times in five, though small ones can be far off."}, "notes": ["The gradients are for atoms at rest. Vzz is the tensor's principal value of largest size. A coupling is the size of eQVzz/h, for the isotope's tabulated quadrupole moment Q (Stone, IAEA, INDC(NDS)-0833, 2021, and for Bi arXiv:2503.19488). The gradients are calculated with harder PAW data than usual, which can change the gradients at elements other than Bi by about a tenth.", "Spin–orbit coupling is left out, which can move the gradients at and beside Bi. In our tests it moved some heavy elements' by next to nothing, and Bi's in Bi₂Se₃ by over half."], "caution": "Some of these results are doubtful; see the notes after them.", "structure": {"cell": {"a": 6.038, "b": 13.083, "c": 6.157, "beta": 118.87}, "sites": [["La", "4e", 0, 0.1458, 0.25], ["Rh", "4e", 0, 0.7313, 0.25], ["Bi", "8f", 0.1842, 0.3981, 0.1294]], "relaxed_in": "r²SCAN+rVV10", "starting_structure": "a calculated one from the Alexandria database"}, "values": {"sites": {"La": {"Vzz_1e21_V_per_m2": 7.11, "asymmetry": 0.77, "isotope": "139La", "quadrupole_coupling_size_MHz": 35.4, "highest_NQR_line_MHz": 7.1}, "Rh": {"Vzz_1e21_V_per_m2": 4.0, "asymmetry": 0.43}, "Bi": {"Vzz_1e21_V_per_m2": 49.1, "asymmetry": 0.86, "Vzz_axis": "at 82° to its shortest bond (to Rh)", "isotope": "209Bi", "quadrupole_coupling_size_MHz": 501, "highest_NQR_line_MHz": 78.3}}}, "ground_state": {"method": "r²SCAN+rVV10", "program": "dft", "energy_above_hull_meV_per_atom": 50, "magnetic_order": "none"}, "notes_on_the_results": {"notes": ["By Löwdin's projections, Bi's p orbital along the axis of Vzz holds 0.98 electrons, and the two across it 1.18 each on average. These counts move charge from anions to cations, so they compare only between sites with like neighbours, and to about 0.03 electron. In our tests an imbalance of under 0.2 electron followed the gradient poorly.", "At La and Rh, a coarser mesh of k-points may change the gradient by up to a quarter, or by 0.04 × 10²¹ V/m² where it is small.", "Where the asymmetry is near 1, Vzz's sign and axis say little.", "The remaining notes are on the crystal's structure and ground state.", "Another structure of this formula, one from Alexandria in space group P4/nmm, lies 30 meV per atom below the crystal."]}, "run_times": {"this_property": ["r²SCAN+rVV10 single point with electric field gradients, 2 runs (8 atoms, 800 eV cutoff): 2.1 min (960 k-points) and 3.3 min (1,920 k-points) on 16 vCPUs (Intel Xeon).", "r²SCAN+rVV10 single point (8 atoms, 480 k-points): 31 s on 16 vCPUs (Intel Xeon).", "Together these used 94 vCPU-minutes."]}}